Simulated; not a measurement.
{"formula": "La3Ga2AlO9", "space_group": "P-3m1", "property": "point defect", "of": {"defect": "O vacancy", "site_is_one_of": [["O", "3e", 0.5, 0, 0], ["O", "6i", 0.1635, 0.8365, 0.6626]]}, "method": {"name": "r²SCAN supercell at one k-point, searched from several starting structures in PBEsol, corrected for its size, and set against HSE06's band edges", "program": "VASP 6.6.1, with our DFT code for the band edges and the permittivity, and pydefect 0.10.1 for the correction", "known_error": "Seven anion vacancies' levels were 0.6 eV from measured ones on average; formation energies were 0.5 eV off for Schottky and Frenkel pairs, nearly all in halides, and a like calculation of neutral oxygen vacancies was 0.8 eV off."}, "notes": ["Charges from +2 to 0 were calculated, in a supercell of 120 atoms whose images lie 10.9 Å apart. There, at one mean-value k-point, away from Γ, VASP relaxed eight defect structures with PBEsol, and then, with r²SCAN, the best at each charge that the defect held. A relaxation stops, often at its first step in the second functional, once it is predicted to gain under 4 meV more in the first or 8 meV in the second, and that gain is counted. One that runs out of steps may have up to 50 meV left. The size correction (after Kumagai and Oba) uses a static permittivity of 55 to 56 by axis.", "The remaining notes are on the crystal's structure and ground state.", "The gap in r²SCAN is typically 20 to 30% too narrow, by our tests."], "caution": "Some of these results are doubtful; see the notes after them.", "values": {"stable_charges": null, "transition_levels": null, "formation_energy_with_fermi_level_at_valence_band_top_eV": null, "formation_energy_with_fermi_level_in_mid_gap_eV": null}, "structure": {"cell": {"a": 5.44, "c": 6.664}, "sites": [["La", "1a", 0, 0, 0], ["La", "2d", "1/3", "2/3", 0.3326], ["Ga", "2d", "1/3", "2/3", 0.8289], ["Al", "1b", 0, 0, 0.5], ["O", "3e", 0.5, 0, 0], ["O", "6i", 0.1635, 0.8365, 0.6626]], "relaxed_in": "r²SCAN", "starting_structure": "a calculated one from the Alexandria database"}, "ground_state": {"method": "r²SCAN", "program": "our DFT code", "energy_above_hull_meV_per_atom": 27, "magnetic_order": "none"}, "notes_on_the_results": {"notes": ["The band edges are HSE06's, by our DFT code, 4.8 eV apart. Aligned by the mean electrostatic potential, HSE06's valence-band top lies 0.73 eV below r²SCAN's, and its conduction-band bottom 0.12 eV above r²SCAN's, whose gap is 3.92 eV with the supercell's settings. Unless it is said below, a deep level stays put while those edges move, so its depth changes by that edge's shift.", "The defect's levels aren't settled, since the perfect crystal itself gains by the distortion that the defect sets off.", "What follows is what came out all the same, and none of it is settled. Started from the distortion around one of the defect's states, the perfect supercell falls by 4.65 eV in PBEsol, and each state's energy may hold a gain of that kind. As the Fermi level rises through the gap, the defect's charge goes from +2 to +1, then 0. (+2/+1) lies 3.21 eV above the valence-band top and 1.56 eV below the conduction-band bottom. (+1/0) lies 3.23 eV above the valence-band top and 1.54 eV below the conduction-band bottom.", "At a charge of +2, its 2 nearest Ga (at first 1.94 Å away) move about 0.1 Å outwards. At a charge of +1, with one unpaired electron, its 2 nearest Ga (at first 1.94 Å away) move by under 0.05 Å on average. At a charge of 0, its 2 nearest Ga (at first 1.94 Å away) move about 0.25 Å inwards.", "Formation energy, not settled: −2.77 eV with the Fermi level in mid-gap (−7.53 eV at the valence-band top and −1.10 eV at the conduction-band bottom), under the conditions of growth that favour the defect most, with a chemical potential, counted from the element at 0 K, of −3.67 eV for O, in equilibrium with elemental Ga, solid LaGaO₃ from the Materials Project and solid La₄Ga₂O₉ from the Materials Project. Under the conditions that favour it least, it costs 2.57 eV more. Where the energy is below zero, the defect would form until it had moved the Fermi level. These energies put the crystal 27 meV per atom above its competing phases of other formulas, which is within the functional's error, so it is taken as level with them, which narrows the chemical potentials' range or fixes them.", "At a charge of +1 the defect can capture a hole from the valence-band top, which frees 3.21 eV. Its luminescence isn't settled, since its levels aren't, so these numbers are only for information. The atoms then move, by 16.4 amu^½ Å in mass-weighted distance, and give 1.16 eV to phonons, so the emission peaks at 2.05 eV. Of that relaxation, 0.31 eV is the correction for the cell's size, mostly for the ions' polarisation beyond it. The motion and its forces are only those within the cell. By the forces that set off that motion, the phonons' mean energy is 52 meV, and so the Huang–Rhys factor is 23. That makes the band 0.58 eV wide at half its height in the cold, and 0.66 eV at 300 K. The two states' parabolas cross 0.90 eV up, which is the classical barrier to capture without light. Any error in HSE06's gap passes into these energies.", "At a charge of 0 at least one starting structure didn't settle, or rearranged the whole cell, and is left out. It didn't settle on every site, so a lower one may have been missed. Much of the conduction-band bottom lies on La, whose 4f levels r²SCAN misplaces, so the defect's levels are less sure than usual. No run was made at a negative charge, since the search stops where PBEsol shows no level of the defect's own for more electrons, so such a state isn't ruled out."]}, "run_times": {"this_property": ["Our DFT code, r²SCAN single point (15 atoms, 72 k-points): 12 s on 4 vCPUs (Intel Xeon).", "Our DFT code, HSE06 single point with band energies (15 atoms, 36 k-points, bands at 2 k-points): 62 s on 16 vCPUs (Intel Xeon).", "Our DFT code, r²SCAN single point with band energies (15 atoms, 135 k-points, bands at 4 k-points): 11 s on 4 vCPUs (Intel Xeon).", "Our DFT code, r²SCAN DFPT Γ-point phonons, permittivity and Born charges with their ground state (15 atoms, 72 k-points, further k-points of its own for the field's response): 26 s on 16 vCPUs (Intel Xeon).", "pydefect, finite-size charge corrections, 8 runs: 2 to 3 s each on 4 vCPUs (AMD EPYC), summing to 20 s.", "Its runs, timed or not, include those on the perfect crystal, and any on an element, but not those behind its hull of competing phases."]}}